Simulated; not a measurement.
{"formula": "K2CoF6", "space_group": "Fm-3m", "property": "electric field gradients and quadrupole couplings", "method": {"name": "r²SCAN+U (U = 2.3 eV on Co)", "program": "dft", "known_error": "In our tests on 74 crystals, none a known magnet or with a U, 83 quadrupole couplings lay typically 10% from the measured ones, but small ones can be far off, and in four salts with nearly degenerate d orbitals Fe's Mössbauer splittings were mostly 1.6 to 3 times too large."}, "notes": ["The gradients are for atoms at rest. Vzz is the tensor's principal value of largest size. A coupling is the size of eQVzz/h, for the isotope's tabulated quadrupole moment Q (Stone, IAEA, INDC(NDS)-0833, 2021).", "The gradients are those of the magnetic state, whose order, uneven filling of the orbitals or slight distortion can give a site a gradient or an asymmetry that the structure's symmetry forbids. Where it makes a site's atoms differ, the largest is given. An NQR line leaves out the hyperfine field of that order, which would split it.", "The remaining notes are on the crystal's structure and ground state.", "In our tests on five chlorides and bromides, the gap in r²SCAN with a U was up to 1.5 eV too narrow. We have tested no fluoride, whose gap may be several eV too narrow.", "r²SCAN+U can choose the wrong magnetic order, or give one to a crystal that really has none.", "With a U, an order of the d orbitals can distort a crystal far more than it really does."], "caution": "The crystal's structure or ground state is in some doubt; see the notes after the results.", "structure": {"cell": {"a": 8.063}, "sites": [["K", "8c", 0.25, 0.25, 0.25], ["Co", "4a", 0, 0, 0], ["F", "24e", 0.2216, 0, 0]], "relaxed_in": "r²SCAN+U (U = 2.3 eV on Co)", "starting_structure": "a calculated one from the Materials Project"}, "values": {"sites": {"K": {"Vzz_1e21_V_per_m2": 0.134, "asymmetry": 0.0, "isotope": "39K", "quadrupole_coupling_size_MHz": 0.196, "highest_NQR_line_MHz": 0.098}, "Co": {"Vzz_1e21_V_per_m2": 14.8, "asymmetry": 0.0, "isotope": "59Co", "quadrupole_coupling_size_MHz": 150, "highest_NQR_line_MHz": 32.2}, "F": {"Vzz_1e21_V_per_m2": 17.5, "asymmetry": 0.15, "Vzz_axis": "along ⟨100⟩ (towards a neighbouring Co)"}}}, "ground_state": {"method": "r²SCAN+U", "program": "dft", "energy_above_hull_meV_per_atom": 0, "magnetic_order": "ferromagnetic", "kind_of_order_is_decided_in_this_method": false}, "notes_on_the_results": {"notes": ["By Löwdin's projections, F's p orbital along the axis of Vzz holds 1.69 electrons, and the two across it 1.96 each on average. These counts move charge from anions to cations, so they compare only between sites with like neighbours, and to about 0.03 electron. In our tests such counts followed large changes of a gradient, but not always those of about 10%.", "The remaining notes are on the crystal's structure and ground state.", "The crystal's relaxation began in space group I4/mmm with 9 atoms in the primitive cell, and ended within 0.03 Å of the higher symmetry of space group Fm-3m.", "The magnetic order is undecided, since the lowest states are too close to rank with confidence.", "The gap depends on the order: in r²SCAN+U and on the same k-points, another state, with opposed spins and no net moment, has a gap that is 0.07 eV wider.", "The electrons with a U may settle in several states, and this is the lowest that a search found in this cell."]}, "run_times": {"this_property": ["r²SCAN+U single point with electric field gradients (9 atoms, 384 k-points, spin-polarised): 28 s on 16 vCPUs (Intel Xeon).", "r²SCAN+U single point (9 atoms, 384 k-points, spin-polarised): 19 s on 16 vCPUs (AMD EPYC).", "Together these used 13 vCPU-minutes."]}}